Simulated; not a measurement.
{"formula": "NpOCl4", "space_group": "I4/m", "property": "electric field gradients and quadrupole couplings", "method": {"name": "r²SCAN+rVV10", "program": "dft", "known_error": "In our tests on 74 crystals, none a known magnet or with a U, 83 quadrupole couplings lay typically 10% from the measured ones, but small ones can be far off, and in four salts with nearly degenerate d orbitals Fe's Mössbauer splittings were mostly 1.6 to 3 times too large."}, "notes": ["The gradients are for atoms at rest. Vzz is the tensor's principal value of largest size. A coupling is the size of eQVzz/h, for the isotope's tabulated quadrupole moment Q (Stone, IAEA, INDC(NDS)-0833, 2021).", "Spin–orbit coupling is left out, which can move the gradients at and beside Np. In our tests it moved some heavy elements' by next to nothing, and Bi's in Bi₂Se₃ by over half.", "The gradients are those of the magnetic state, whose order, uneven filling of the orbitals or slight distortion can give a site a gradient or an asymmetry that the structure's symmetry forbids. Where it makes a site's atoms differ, the largest is given. An NQR line leaves out the hyperfine field of that order, which would split it.", "The remaining notes are on the crystal's structure and ground state.", "A partly filled 5f shell has several states in r²SCAN, and a calculation can end in one that is up to 0.1 eV per atom above the lowest, with another gap and another ranking of the magnetic orders.", "The ground state's moments on neptunium are the spins alone, without the orbital moments that spin–orbit coupling brings. The real moments on neptunium, and their order, may be quite different, or they may vanish.", "r²SCAN puts the filled 5f levels of neptunium too high and the empty ones too low, so the real gap may be much wider than r²SCAN's, as it was by 1.5 to 2 eV in our tests of three dioxides.", "With spin–orbit coupling a gap in r²SCAN+rVV10 is usually too narrow, so it needn't be nearer the real one than the gap without.", "r²SCAN+rVV10 can choose the wrong magnetic order, or give one to a crystal that really has none."], "caution": "The crystal's structure or ground state is in some doubt; see the notes after the results.", "values": {"sites": {"Np": {"Vzz_1e21_V_per_m2": null}, "O": {"Vzz_1e21_V_per_m2": 4.94, "asymmetry": 0.0, "isotope": "17O", "quadrupole_coupling_size_MHz": 3.06, "highest_NQR_line_MHz": 0.918}, "Cl": {"Vzz_1e21_V_per_m2": 7.96, "asymmetry": 0.1, "Vzz_axis": "at right angles to c (towards a neighbouring Np)", "isotope": "35Cl", "quadrupole_coupling_size_MHz": 15.7, "highest_NQR_line_MHz": 7.88}}}, "structure": {"cell": {"a": 8.758, "c": 4.047}, "sites": [["Np", "2a", 0, 0, 0], ["O", "2b", 0, 0, 0.5], ["Cl", "8h", 0.0727, 0.2708, 0]], "relaxed_in": "r²SCAN+rVV10", "starting_structure": "a calculated one, made by putting other elements into a structure from the Materials Project or the Crystallography Open Database and relaxing it with the learned potential PET-OMat"}, "ground_state": {"method": "r²SCAN+rVV10", "program": "dft", "energy_above_hull_meV_per_atom": 25, "magnetic_order": "antiferromagnetic"}, "notes_on_the_results": {"notes": ["In 10²¹ V/m², Vzz comes out as −12.5 (asymmetry 0.00) at Np. That isn't given as a value, since the f shell may be partly filled, and this calculation can't be relied on for which of its orbitals are filled.", "Among the atoms of Cl, Vzz lies along 2 different directions.", "By Löwdin's projections, Cl's p orbital along the axis of Vzz holds 1.61 electrons, and the two across it 1.78 each on average. These counts move charge from anions to cations, so they compare only between sites with like neighbours, and to about 0.03 electron. In our tests an imbalance of under 0.2 electron followed the gradient poorly.", "The remaining notes are on the crystal's structure and ground state.", "The crystal's relaxation moved far from the starting structure."]}, "run_times": {"this_property": ["r²SCAN+rVV10 single point with electric field gradients (12 atoms, 180 k-points, spin-polarised): 33 s on 16 vCPUs (AMD EPYC).", "r²SCAN+rVV10 single point (12 atoms, 180 k-points, spin-polarised): 2.0 min on 16 vCPUs (Intel Xeon).", "Together these used 41 vCPU-minutes."]}}